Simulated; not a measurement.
{"material": "amorphous Ba₀.₆In₀.₄O₁.₂ on 4H-SiC", "family": "amorphous insulators on GaN and silicon carbide", "design": {"channel": "4H-SiC", "host": "Ba", "guest": "In", "share": 0.4, "nitrogen": 0}, "what": "one cell of amorphous Ba₀.₆In₀.₄O₁.₂", "formula": "Ba27In18O54", "method": "Quenched from the melt with the learned potential PET-MAD, which also gave the vibrations, and relaxed with its cell in r²SCAN (our DFT code). The gap with vibrations is from one snapshot, so its difference from the gap at rest is noisy. A gap is at Γ. It passes over one filled level for every 20 anions, and up to as many empty ones that are spread over fewer than ten atoms. The optical permittivity is from r²SCAN in VASP.", "check_against_measurements": {"summary": "Barriers for holes were compared with 18 photoemission values from three groups, mostly of simple oxides on GaN. A change of insulator within one group's values was 0.63 eV off, against 1.03 eV for predicting no change, but among the metal oxides alone it was hardly better than predicting no change. Barriers for electrons failed the same check (1.6 eV off, no better than no change), and oxynitrides, the interface's own dipole and the other properties are unchecked.", "properties": {"barrier for holes": {"bar": "missed, with an error in a change of 0.63 eV, where 0.5 was allowed and predicting no change gives 1.03", "least_change_taken_as_resolved": "0.65 eV"}}, "failed": {"barrier for electrons": "an error in a change of 1.63 eV, against a bar of 0.50 and 1.60 for predicting no change"}}, "known_limit": "Against 12 measured cases on GaN and SiC, ten of this method's conduction edges were within about 0.8 eV, as often high as low. MgO's was about 3 eV too low, and that of an oxide of Al and Ti 1.5 eV too high. So a change in the barrier for electrons between insulators was no better than predicting none.", "caveats": ["By our own rule, a cell is partly crystallised if its cations' strongest Bragg peak is over half a perfect crystal's. Glassy ones have 0.15 to 0.4 of it, and some lie between.", "The hybrid's gaps of these glasses can miss those of real films by about 2 eV either way. Silica's is 9.9 eV against a measured 8.9 (Afanas'ev and Stesmans, 2000), and MgO's barriers on GaN are 2.3 eV for holes and 0.1 for electrons, against a measured 1.2 and 2.8 (Supardan and colleagues, 2019)."], "quench_ps": 13.8, "partly_crystallised": false, "density_g_cm3": 5.585, "optical_permittivity_zz": 3.677, "gap_ev": {"r2scan": 1.879, "hse06": 2.814, "dielectric_dependent_pbe0": 3.721, "dielectric_dependent_pbe0_with_vibrations": 3.526}, "cations": {"Ba": {"anions_around": 5.519, "median_bond_angstrom": 2.69}, "In": {"anions_around": 4.333, "median_bond_angstrom": 2.08}}, "largest_force_left_ev_angstrom": 0.034, "structure_from_learned_potential": {"lattice_angstrom": [[12.652, 0.0, 0.0], [0.0, 12.652, 0.0], [0.0, 0.0, 12.652]], "sites_fractional": [["O", 0.396, 0.4502, 0.7], ["Ba", 0.472, 0.5638, 0.0832], ["Ba", 0.0673, 0.2072, 0.4185], ["O", 0.131, 0.8184, 0.1462], ["O", 0.3477, 0.2509, 0.8365], ["In", 0.5524, 0.4402, 0.6596], ["O", 0.0769, 0.982, 0.4479], ["Ba", 0.2231, 0.39, 0.2411], ["In", 0.0126, 0.4796, 0.8887], ["O", 0.6519, 0.4207, 0.1393], ["Ba", 0.357, 0.8656, 0.212], ["O", 0.6148, 0.4208, 0.8152], ["In", 0.5422, 0.6897, 0.5218], ["O", 0.6679, 0.7291, 0.4308], ["O", 0.015, 0.0331, 0.0276], ["Ba", 0.0147, 0.2316, 0.9768], ["O", 0.3241, 0.7403, 0.8221], ["O", 0.1066, 0.1984, 0.6217], ["Ba", 0.0682, 0.6194, 0.1158], ["O", 0.5543, 0.2414, 0.4031], ["In", 0.4142, 0.1942, 0.3353], ["Ba", 0.0401, 0.5061, 0.4564], ["O", 0.1702, 0.5458, 0.9341], ["O", 0.3854, 0.5408, 0.2604], ["In", 0.1611, 0.6764, 0.8307], ["O", 0.6373, 0.671, 0.9941], ["O", 0.4808, 0.8, 0.6278], ["O", 0.8986, 0.6297, 0.5499], ["Ba", 0.2797, 0.9943, 0.4662], ["In", 0.3637, 0.8467, 0.936], ["Ba", 0.544, 0.4392, 0.3432], ["In", 0.1209, 0.9138, 0.0156], ["O", 0.5659, 0.845, 0.2078], ["O", 0.412, 0.5966, 0.4895], ["O", 0.5192, 0.9058, 0.9117], ["O", 0.2882, 0.7957, 0.3926], ["O", 0.4161, 0.0376, 0.2942], ["Ba", 0.4121, 0.0599, 0.7626], ["O", 0.5496, 0.2221, 0.9687], ["O", 0.6325, 0.3126, 0.6032], ["O", 0.2001, 0.2958, 0.0434], ["In", 0.303, 0.5474, 0.6073], ["Ba", 0.064, 0.7964, 0.3355], ["O", 0.0892, 0.8195, 0.88], ["In", 0.5684, 0.1601, 0.5601], ["Ba", 0.8737, 0.0393, 0.1707], ["Ba", 0.7592, 0.5056, 0.9836], ["O", 0.6178, 0.5832, 0.6248], ["Ba", 0.0567, 0.0256, 0.6956], ["In", 0.9995, 0.2916, 0.7083], ["O", 0.2633, 0.2291, 0.3758], ["Ba", 0.7749, 0.2707, 0.4464], ["O", 0.9997, 0.6181, 0.8004], ["O", 0.6849, 0.0689, 0.4904], ["Ba", 0.9552, 0.7668, 0.6666], ["In", 0.7902, 0.6177, 0.4309], ["O", 0.1533, 0.5998, 0.3092], ["O", 0.8692, 0.8952, 0.312], ["O", 0.7365, 0.4691, 0.3928], ["O", 0.9041, 0.3482, 0.5882], ["Ba", 0.7491, 0.2458, 0.7598], ["Ba", 0.8723, 0.4458, 0.2222], ["O", 0.222, 0.4488, 0.5144], ["In", 0.4832, 0.3398, 0.8728], ["O", 0.2781, 0.9722, 0.9913], ["Ba", 0.3445, 0.1664, 0.0472], ["O", 0.7381, 0.8987, 0.0488], ["Ba", 0.7667, 0.7516, 0.2138], ["Ba", 0.6621, 0.0503, 0.9453], ["In", 0.3028, 0.6355, 0.3617], ["Ba", 0.87, 0.7871, 0.9327], ["Ba", 0.5821, 0.7022, 0.8011], ["Ba", 0.6919, 0.9215, 0.6257], ["O", 0.0296, 0.3711, 0.3085], ["O", 0.1118, 0.3595, 0.8161], ["O", 0.8767, 0.6506, 0.0671], ["In", 0.2454, 0.3867, 0.9127], ["Ba", 0.2839, 0.2824, 0.6142], ["O", 0.9653, 0.4327, 0.0389], ["O", 0.8885, 0.9451, 0.5944], ["Ba", 0.6218, 0.0148, 0.3007], ["O", 0.7675, 0.7611, 0.7582], ["O", 0.2071, 0.6728, 0.6577], ["O", 0.8843, 0.3926, 0.824], ["O", 0.446, 0.2797, 0.1938], ["Ba", 0.814, 0.5174, 0.6835], ["In", 0.909, 0.9914, 0.44], ["O", 0.936, 0.1637, 0.7926], ["O", 0.419, 0.7549, 0.0542], ["O", 0.8895, 0.13, 0.3558], ["In", 0.585, 0.818, 0.0496], ["O", 0.6106, 0.0928, 0.7229], ["O", 0.6903, 0.1377, 0.1414], ["In", 0.5975, 0.2689, 0.1233], ["In", 0.3193, 0.7976, 0.6642], ["O", 0.904, 0.6312, 0.3122], ["O", 0.4106, 0.1262, 0.5734], ["O", 0.2622, 0.9456, 0.6675], ["O", 0.3916, 0.4395, 0.9604]]}, "structure_after_r2scan": {"lattice_angstrom": [[11.949, -0.117, -0.005], [-0.117, 12.952, -0.481], [-0.005, -0.481, 12.772]], "sites_fractional": [["O", 0.3774, 0.4664, 0.6938], ["Ba", 0.4241, 0.5838, 0.0332], ["Ba", 0.0988, 0.2207, 0.3995], ["O", 0.0596, 0.8628, 0.1391], ["O", 0.3526, 0.2572, 0.8293], ["In", 0.5423, 0.4416, 0.678], ["O", 0.0938, 0.9917, 0.4018], ["Ba", 0.1917, 0.4021, 0.1913], ["In", 0.016, 0.4768, 0.8938], ["O", 0.6736, 0.4019, 0.1325], ["Ba", 0.3372, 0.8985, 0.2198], ["O", 0.5868, 0.4387, 0.84], ["In", 0.5333, 0.6738, 0.5283], ["O", 0.6616, 0.7292, 0.4448], ["O", 0.9737, 0.9896, 0.9419], ["Ba", 0.9705, 0.2399, 0.979], ["O", 0.3535, 0.7177, 0.8171], ["O", 0.1077, 0.1743, 0.61], ["Ba", 0.0844, 0.6494, 0.0943], ["O", 0.4986, 0.279, 0.4595], ["In", 0.4186, 0.1935, 0.341], ["Ba", 0.0392, 0.5121, 0.4479], ["O", 0.2052, 0.5302, 0.9297], ["O", 0.4026, 0.5538, 0.2265], ["In", 0.1861, 0.646, 0.8242], ["O", 0.6203, 0.6856, 0.9906], ["O", 0.48, 0.8003, 0.6223], ["O", 0.8924, 0.627, 0.5707], ["Ba", 0.2821, 0.9772, 0.495], ["In", 0.3385, 0.8422, 0.9348], ["Ba", 0.5382, 0.4277, 0.3054], ["In", 0.111, 0.9261, 0.003], ["O", 0.5508, 0.8637, 0.2133], ["O", 0.3942, 0.5944, 0.4676], ["O", 0.5089, 0.9014, 0.9153], ["O", 0.2777, 0.7955, 0.3739], ["O", 0.4199, 0.0381, 0.3477], ["Ba", 0.4225, 0.0566, 0.7893], ["O", 0.5721, 0.2064, 0.957], ["O", 0.6408, 0.3175, 0.6346], ["O", 0.1731, 0.2573, 0.0213], ["In", 0.2906, 0.5304, 0.5786], ["Ba", 0.0482, 0.7997, 0.3343], ["O", 0.1595, 0.7865, 0.9198], ["In", 0.5592, 0.169, 0.575], ["Ba", 0.9067, 0.0209, 0.1738], ["Ba", 0.7353, 0.5185, 0.9894], ["O", 0.6125, 0.5795, 0.633], ["Ba", 0.0491, 0.0288, 0.7257], ["In", 0.0022, 0.2776, 0.6893], ["O", 0.2795, 0.2368, 0.2641], ["Ba", 0.7759, 0.2808, 0.4477], ["O", 0.0075, 0.6172, 0.821], ["O", 0.6793, 0.0925, 0.4864], ["Ba", 0.9562, 0.7712, 0.6826], ["In", 0.7828, 0.6165, 0.4468], ["O", 0.1499, 0.5994, 0.2815], ["O", 0.8422, 0.9113, 0.3245], ["O", 0.7284, 0.471, 0.3914], ["O", 0.9213, 0.3589, 0.583], ["Ba", 0.7262, 0.2475, 0.7964], ["Ba", 0.8755, 0.4715, 0.2151], ["O", 0.2034, 0.4123, 0.5062], ["In", 0.4869, 0.3314, 0.908], ["O", 0.2735, 0.9848, 0.0], ["Ba", 0.3469, 0.1714, 0.0754], ["O", 0.7381, 0.901, 0.0662], ["Ba", 0.7428, 0.7557, 0.2361], ["Ba", 0.7312, 0.0108, 0.9088], ["In", 0.3112, 0.6455, 0.328], ["Ba", 0.8721, 0.7826, 0.9602], ["Ba", 0.5874, 0.7289, 0.7982], ["Ba", 0.6947, 0.9293, 0.5952], ["O", 0.0179, 0.37, 0.3065], ["O", 0.1065, 0.3596, 0.8024], ["O", 0.8725, 0.6466, 0.087], ["In", 0.236, 0.3581, 0.9159], ["Ba", 0.2898, 0.2795, 0.6343], ["O", 0.0151, 0.4461, 0.0507], ["O", 0.9138, 0.9393, 0.5817], ["Ba", 0.6348, 0.0281, 0.2963], ["O", 0.7745, 0.8276, 0.7813], ["O", 0.2025, 0.6574, 0.6521], ["O", 0.8609, 0.4085, 0.8552], ["O", 0.5439, 0.2056, 0.2182], ["Ba", 0.8171, 0.4965, 0.6858], ["In", 0.9248, 0.01, 0.4412], ["O", 0.9206, 0.1767, 0.7843], ["O", 0.3865, 0.7726, 0.065], ["O", 0.8998, 0.1399, 0.3608], ["In", 0.5698, 0.8325, 0.0548], ["O", 0.619, 0.0842, 0.7188], ["O", 0.7934, 0.158, 0.0698], ["In", 0.6556, 0.2446, 0.1023], ["In", 0.3179, 0.7842, 0.6746], ["O", 0.8955, 0.6482, 0.3324], ["O", 0.4006, 0.116, 0.6051], ["O", 0.2464, 0.9233, 0.6959], ["O", 0.3772, 0.384, 0.0223]]}, "run_times": ["r²SCAN and HSE06 on the channel's crystal in our DFT code (8 atoms): 8 s on 16 vCPUs (Intel Xeon).", "melt, quench and vibrations of the glass with PET-MAD, 6 runs (99 atoms): 694 to 1,998 s each on 4 vCPUs (AMD EPYC, Intel Xeon).", "r²SCAN relaxation of the glass in our DFT code, 6 runs (99 atoms): 405 to 1,136 s each on 16 vCPUs (Intel Xeon).", "levels of the glass in our DFT code, once with HSE06 and twice with dielectric-dependent PBE0, 6 runs (99 atoms): 442 to 890 s each on 16 vCPUs (Intel Xeon).", "melt and quench of the insulator on the channel with PET-MAD, 10 runs (268 atoms): 1,232 to 2,537 s each on 16 vCPUs (AMD EPYC).", "r²SCAN relaxation of the stack in our DFT code, 10 runs (364 atoms): 293 to 583 s each on 16 vCPUs (Intel Xeon)."]}